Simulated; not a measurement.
{"material": "amorphous Si₇₄C₁₅N₁₁ at 2.215 g/cm³", "family": "covalent amorphous films", "design": {"base": "Si", "second": "N", "second_percent": 11, "third": "C", "third_percent": 15, "fourth": null, "fourth_percent": 0, "packing": 89}, "nominal_atomic_percent": {"C": 15.0, "N": 11.0, "Si": 74.0}, "method": "One cell of this glass, which learned potentials quenched from the melt and DFT then relaxed. One cell's values scatter about the glass's. Springs hindered gas molecules from forming while it was hot, and where there is Si they also hinder any O from bonding to C or H. The density is an input. So fast a quench leaves far more dangling bonds than a real film has, and the composition may really crystallise or unmix. VASP then calculated the cells in r²SCAN+rVV10 at one k-point, without spin. A cell counts as relaxed if no force is over 0.15 eV/Å. A learned potential proposes how the ions follow a strain or a field, and directions in which it slides are pinned. That can leave one cell's modulus a fifth too high. The moduli are Voigt's averages, an upper bound. Neighbours are counted within 0.4 Å of the sum of their covalent radii but not across four-membered rings, and their means are over the atoms other than hydrogen. The mean bond length averages each kind of bond's median, and leaves out bonds to hydrogen. The formation energy is from the elements' crystals and molecules, whose runs had their own cutoff and k-meshes, with no correction. The electrons' responses are plain r²SCAN's. The spectrum is of independent electrons on a finer mesh, with the empty bands raised by HSE06's shift. The index is at 633 nm, from ε∞ in a finite field, with that spectrum's dispersion. A defect's absorption can pull a cell's index below √ε∞.", "check_against_measurements": {"summary": "Against measurements on deposited films, at their measured densities, this method's mean error, and its root-mean-square error in a change, were: Young's modulus 15% high and 31% (9 cases, and 4 with no value); index 31% high and 76% (10 cases, and 7 with no value); dielectric constant κ 4% low and 23% (13 cases, and 1 with no value). Over amorphous materials of all sorts, they were 1% high and 2% for 50 bond lengths, and 1% high and 13% for 53 coordination numbers. The index did no better than predicting no change. No formation energy or thermal conductivity was compared.", "properties": {"Young's modulus": {"bar": "missed, with an error in a change of 31%, against a bar of 22% and 143% for predicting no change", "least_change_taken_as_resolved": "37%"}, "dielectric constant κ": {"bar": "missed, with an error in a change of 23%, against a bar of 15% and 40% for predicting no change", "least_change_taken_as_resolved": "27%"}, "mean bond length": {"bar": "missed, with an error in a change of 2.7% among films, against a bar of 2% and 22% for predicting no change", "least_change_taken_as_resolved": "4%"}, "mean coordination number": {"bar": "missed, with an error in a change of 13% (15% among films), against a bar of 10% and 69% for predicting no change", "least_change_taken_as_resolved": "17%"}}, "failed": {"refractive index": "an error in a change of 76%, against a bar of 3.5% and 18% for predicting no change"}}, "atoms_in_the_cell": {"C": 15, "N": 12, "Si": 75}, "density_g_per_cm3": 2.215, "youngs_modulus_gpa": 113.958, "mean_coordination": 3.784, "mean_bond_length_angstrom": 2.145, "formation_energy_ev_per_atom": 0.12, "pressure_gpa": -4.732, "bulk_modulus_gpa": 68.928, "shear_modulus_gpa": 46.534, "hse06_gap_between_levels_at_gamma_ev": 0.355, "failures": ["It gave no response to a field. Its gap in r²SCAN is under 0.25 eV, which is too narrow for a finite field."], "structure_from_the_learned_potential": {"cubic_cell_side_angstrom": 12.254, "positions_angstrom": {"C": [[9.863, 2.258, 9.355], [1.502, 6.537, 7.406], [3.547, 4.048, 0.154], [10.561, 6.391, 6.668], [3.105, 9.279, 7.549], [6.257, 1.241, 7.501], [11.44, 5.053, 3.928], [12.18, 8.38, 8.468], [4.635, 7.048, 3.533], [1.859, 5.816, 2.032], [0.503, 6.051, 10.388], [11.114, 2.012, 2.902], [9.884, 6.408, 9.264], [6.184, 5.629, 1.044], [4.947, 9.728, 4.803]], "N": [[2.399, 8.256, 10.125], [9.217, 0.27, 11.663], [1.395, 3.322, 2.593], [0.707, 3.76, 12.202], [11.959, 4.2, 8.356], [6.262, 7.528, 6.13], [5.84, 8.894, 2.058], [2.182, 5.421, 4.585], [11.143, 8.382, 11.296], [4.309, 5.598, 6.294], [7.712, 6.837, 2.768], [4.272, 4.279, 2.955]], "Si": [[6.714, 0.536, 9.244], [1.956, 6.972, 11.214], [6.199, 10.2, 0.852], [1.365, 7.415, 1.196], [0.595, 1.744, 2.536], [5.233, 4.939, 7.668], [11.479, 3.084, 9.69], [11.414, 0.31, 5.648], [5.435, 1.765, 1.775], [7.66, 1.41, 2.204], [1.272, 0.226, 4.461], [6.84, 8.972, 5.279], [6.884, 0.093, 6.09], [10.769, 11.678, 12.101], [9.313, 7.427, 7.768], [1.558, 10.037, 4.332], [6.759, 3.073, 7.198], [12.126, 7.399, 6.858], [8.819, 1.136, 10.221], [1.905, 4.182, 1.118], [11.761, 4.708, 11.373], [9.116, 3.126, 7.834], [4.459, 8.933, 3.137], [8.243, 11.821, 0.816], [10.44, 5.071, 7.989], [11.72, 8.98, 4.916], [8.669, 7.76, 3.879], [4.791, 7.022, 5.399], [9.832, 5.844, 0.253], [4.984, 4.102, 1.342], [2.542, 10.986, 0.314], [10.375, 0.499, 3.548], [3.341, 5.704, 3.247], [10.515, 3.464, 3.814], [8.001, 10.436, 6.681], [4.645, 12.083, 0.535], [2.639, 6.051, 6.08], [10.487, 6.312, 4.817], [1.877, 8.282, 8.44], [3.057, 0.193, 9.032], [4.681, 2.754, 3.756], [4.952, 11.595, 5.098], [1.117, 5.213, 8.749], [10.097, 11.021, 2.001], [0.907, 4.88, 3.416], [3.4, 4.362, 9.136], [10.195, 9.766, 10.758], [10.701, 9.502, 8.398], [11.483, 7.317, 9.914], [10.414, 10.535, 6.344], [7.012, 6.651, 7.422], [1.058, 2.358, 11.132], [8.164, 1.164, 4.533], [2.329, 9.431, 2.149], [6.749, 10.419, 8.708], [3.445, 2.802, 10.924], [4.403, 0.715, 7.209], [8.547, 6.615, 10.607], [3.352, 9.052, 5.791], [7.976, 5.442, 1.733], [10.002, 2.221, 5.81], [3.515, 9.502, 10.699], [7.852, 8.987, 10.277], [8.289, 3.579, 3.048], [6.085, 7.131, 2.29], [3.44, 1.129, 5.048], [5.762, 8.713, 11.365], [0.723, 0.447, 0.287], [4.14, 10.373, 8.577], [6.787, 3.15, 4.809], [3.798, 5.49, 11.167], [10.436, 8.863, 2.773], [6.045, 6.327, 11.537], [4.743, 0.817, 10.598], [11.239, 7.708, 0.742]]}}, "structure_relaxed_by_dft": {"cubic_cell_side_angstrom": 12.254, "positions_angstrom": {"C": [[9.858, 2.243, 9.369], [1.494, 6.521, 7.414], [3.568, 4.043, 0.134], [10.535, 6.357, 6.668], [3.127, 9.261, 7.559], [6.252, 1.226, 7.506], [11.435, 5.079, 3.907], [12.166, 8.37, 8.458], [4.614, 7.066, 3.528], [1.865, 5.826, 2.025], [0.503, 6.044, 10.406], [11.104, 2.043, 2.819], [9.883, 6.393, 9.272], [6.18, 5.6, 1.051], [4.964, 9.724, 4.79]], "N": [[2.395, 8.256, 10.126], [9.195, 0.262, 11.698], [1.395, 3.339, 2.571], [0.72, 3.774, 12.194], [11.951, 4.185, 8.371], [6.258, 7.536, 6.115], [5.847, 8.887, 2.058], [2.179, 5.404, 4.575], [11.146, 8.381, 11.296], [4.303, 5.599, 6.295], [7.703, 6.831, 2.763], [4.278, 4.29, 2.949]], "Si": [[6.715, 0.51, 9.248], [1.952, 6.969, 11.214], [6.199, 10.179, 0.839], [1.353, 7.427, 1.192], [0.597, 1.758, 2.491], [5.202, 4.879, 7.646], [11.473, 3.09, 9.727], [11.468, 0.316, 5.649], [5.413, 1.742, 1.79], [7.657, 1.471, 2.218], [1.312, 0.229, 4.451], [6.833, 8.985, 5.247], [6.873, 0.098, 6.067], [10.785, 11.695, 12.096], [9.33, 7.449, 7.796], [1.576, 10.029, 4.348], [6.772, 3.047, 7.205], [12.112, 7.351, 6.874], [8.809, 1.118, 10.233], [1.927, 4.198, 1.101], [11.74, 4.71, 11.398], [9.114, 3.078, 7.84], [4.457, 8.943, 3.125], [8.247, 11.84, 0.87], [10.43, 5.042, 7.998], [11.739, 8.969, 4.914], [8.646, 7.783, 3.851], [4.742, 7.049, 5.408], [9.818, 5.879, 0.253], [4.989, 4.078, 1.34], [2.561, 10.972, 0.31], [10.406, 0.545, 3.551], [3.34, 5.708, 3.236], [10.518, 3.475, 3.804], [8.003, 10.442, 6.632], [4.655, 12.067, 0.543], [2.617, 5.967, 6.097], [10.515, 6.357, 4.813], [1.884, 8.273, 8.437], [3.068, 0.176, 9.039], [4.633, 2.758, 3.752], [4.902, 11.592, 5.186], [1.11, 5.193, 8.77], [10.127, 11.064, 2.033], [0.908, 4.887, 3.4], [3.376, 4.317, 9.132], [10.194, 9.766, 10.756], [10.702, 9.522, 8.388], [11.488, 7.304, 9.915], [10.428, 10.546, 6.317], [6.959, 6.747, 7.475], [1.086, 2.36, 11.139], [8.158, 1.221, 4.577], [2.326, 9.432, 2.15], [6.759, 10.408, 8.679], [3.461, 2.776, 10.938], [4.394, 0.669, 7.202], [8.511, 6.618, 10.593], [3.376, 9.069, 5.798], [7.976, 5.444, 1.72], [10.049, 2.235, 5.802], [3.555, 9.478, 10.695], [7.851, 8.991, 10.254], [8.291, 3.605, 3.042], [6.068, 7.112, 2.291], [3.446, 1.167, 5.071], [5.794, 8.686, 11.357], [0.752, 0.456, 0.278], [4.15, 10.376, 8.599], [6.76, 3.17, 4.796], [3.807, 5.491, 11.148], [10.413, 8.886, 2.75], [6.058, 6.318, 11.552], [4.747, 0.804, 10.599], [11.223, 7.717, 0.746]]}}, "run_times": ["melt and quenches on learned NEPs in LAMMPS, and an anneal on PET-MAD-S 1.6, 6 runs (97 to 102 atoms): 2,534 to 4,554 s each on 4 vCPUs (AMD EPYC, Intel Xeon).", "r²SCAN+rVV10 relaxation in VASP, 6 runs (97 to 102 atoms): 414 to 986 s each on 16 vCPUs (AMD EPYC, Intel Xeon).", "r²SCAN response to a field in VASP, 3 runs (97 to 102 atoms): 2,167 to 5,513 s each on 16 vCPUs (AMD EPYC).", "r²SCAN+rVV10 force constants in VASP, 3 runs (97 to 102 atoms): 904 to 1,134 s each on 16 vCPUs (AMD EPYC).", "r²SCAN+rVV10 elastic constants in VASP, 6 runs (97 to 102 atoms): 1,352 to 2,357 s each on 16 vCPUs (AMD EPYC).", "HSE06 levels in VASP, 4 runs (97 to 102 atoms): 128 to 180 s each on 16 vCPUs (AMD EPYC).", "r²SCAN optical spectrum in VASP, 4 runs (97 to 102 atoms): 692 to 898 s each on 16 vCPUs (AMD EPYC).", "r²SCAN response to a field in VASP, with no result: 141 s on 16 vCPUs (AMD EPYC).", "a step, with no result: 14,035 s on 16 vCPUs (AMD EPYC)."]}